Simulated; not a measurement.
{"formula": "Ca2Bi2O7", "space_group": "Imma", "property": "Seebeck coefficient against doping and temperature", "of": {"carriers": "electrons"}, "method": {"name": "Boltzmann equation at a constant relaxation time, on HSE06's bands with spin–orbit coupling, as our own script fitted them to its levels and r²SCAN's", "program": "The DFT code and BoltzTraP2 26.3.1"}, "notes": ["BoltzTraP2 interpolated the bands from 186 k-points that symmetry leaves distinct, and misses further points near the edges by about 3 meV.", "Each mass is that of one parabolic band with as many electrons and the same conductivity or Seebeck coefficient.", "The values without an axis are for grains of all orientations side by side.", "While one sign of carrier conducts, the coefficient depends on how the relaxation time changes with energy, and not on its length. The second set of values has scattering in proportion to the density of states, which in doped crystals missed measurements by more, nearly always falling short, and sometimes had the wrong sign.", "The highest power factor is sought among the dopings of 10¹⁷ to 10²¹ per cm³ that give the coefficient the carriers' own sign, and leave the Fermi level within 0.5 eV of the gap.", "Doping only moves the Fermi level in the static crystal's bands, which is crude at 10²¹ per cm³. Phonon drag and polarons are left out, and whether the crystal can be so doped or so heated isn't calculated."], "caution": "Some of these results are doubtful; see the notes after them.", "structure": {"cell": {"a": 7.655, "b": 10.629, "c": 7.642}, "sites": [["Ca", "4a", 0, 0, 0], ["Ca", "4c", 0.25, 0.25, 0.25], ["Bi", "4b", 0, 0, 0.5], ["Bi", "4d", 0.25, 0.25, 0.75], ["O", "4e", 0, 0.25, 0.8531], ["O", "8h", 0, 0.0971, 0.2641], ["O", "16j", 0.2177, 0.1182, 0.5525]], "relaxed_in": "r²SCAN", "starting_structure": "a guess, made by putting other elements into another crystal's structure, and relaxing or resizing it with learned potentials"}, "values": {"net_doping_per_cm3": [1e+18, 1e+19, 1e+20, 1e+21], "seebeck_coefficient_microvolt_per_K": {"300 K": [-339, -157, -44, null], "600 K": [-430, -238, -84, null], "900 K": [-484, -289, -119, null]}, "seebeck_coefficient_with_scattering_by_density_of_states_microvolt_per_K": {"300 K": [-290, -117, -24, null], "600 K": [-379, -190, -50, null], "900 K": [-431, -238, -76, null]}, "seebeck_coefficient_by_axis_microvolt_per_K": {"a": {"300 K": [-340, -158, -45, null], "600 K": [-432, -239, -86, null], "900 K": [-487, -292, -122, null]}, "b": {"300 K": [-339, -157, -44, null], "600 K": [-430, -238, -85, null], "900 K": [-484, -290, -120, null]}, "c": {"300 K": [-338, -156, -42, null], "600 K": [-428, -236, -82, null], "900 K": [-481, -286, -116, null]}}, "conductivity_over_relaxation_time_1e18_per_ohm_m_s": {"300 K": [0.091, 0.9, 8.1, null], "600 K": [0.088, 0.87, 8.0, null], "900 K": [0.084, 0.83, 7.8, null]}, "conductivity_over_relaxation_time_by_axis_1e18_per_ohm_m_s": {"a": {"300 K": [0.086, 0.85, 7.9, null], "600 K": [0.084, 0.83, 7.8, null], "900 K": [0.081, 0.8, 7.6, null]}, "b": {"300 K": [0.096, 0.95, 8.5, null], "600 K": [0.092, 0.91, 8.4, null], "900 K": [0.089, 0.88, 8.2, null]}, "c": {"300 K": [0.091, 0.9, 7.9, null], "600 K": [0.087, 0.86, 7.7, null], "900 K": [0.082, 0.82, 7.4, null]}}, "fermi_level_above_the_conduction_band_bottom_eV": {"300 K": [-0.03, 0.04, 0.24, null], "600 K": [-0.13, 0.0, 0.23, null], "900 K": [-0.24, -0.05, 0.21, null]}, "conductivity_mass_in_electron_masses": {"300 K": [0.31, 0.31, 0.35, null], "600 K": [0.32, 0.33, 0.35, null], "900 K": [0.34, 0.34, 0.36, null]}, "seebeck_mass_in_electron_masses": {"300 K": [0.3, 0.3, 0.32, null], "600 K": [0.3, 0.31, 0.32, null], "900 K": [0.31, 0.31, 0.32, null]}, "highest_power_factor_over_relaxation_time_1e10_W_per_m_K2_s": {"300 K": 2.2, "600 K": 6.2, "900 K": 11}, "doping_at_that_power_factor_per_cm3": {"300 K": 1e+19, "600 K": 4e+19, "900 K": 8e+19}, "seebeck_coefficient_at_that_power_factor_microvolt_per_K": {"300 K": -133, "600 K": -134, "900 K": -136}, "gap_of_these_bands_eV": 1.93}, "ground_state": {"method": "r²SCAN", "program": "dft", "energy_above_hull_meV_per_atom": 0, "magnetic_order": "none"}, "notes_on_the_results": {"notes": ["The bands are r²SCAN's, corrected by a fit to HSE06's own levels at 60 k-points. Near the edges the fit misses a point that is left out of it by about 28 meV, on average.", "The bands have a gap of 1.93 eV, against a gap of 1.04 eV in r²SCAN with spin–orbit coupling.", "Within 0.3 eV of their bottom, the conduction bands have minima at Γ (one valley). Near the valence band's top the fit misses one of HSE06's own levels by 115 meV.", "A null Seebeck coefficient at one doping is where the Fermi level would lie over 0.5 eV beyond the gap, which wasn't calculated.", "The remaining notes are on the crystal's structure and ground state.", "At its size, the gap in r²SCAN is typically 20 to 40% too narrow, by our tests, and can be under half the real one."], "on_the_method": {"known_error": "In our only tests with gaps over 1 eV in r²SCAN, on three oxides and TiCoSb, whose gaps reach 2.2 eV, it fell short of all 14 measured coefficients, typically by a third."}}, "run_times": {"this_property": ["r²SCAN+SOC single point with band energies, 7 runs (22 atoms, 3×3×3 k-mesh): from 14 s (bands at 6 k-points) to 64 s (bands at 65 k-points) on 16 vCPUs (AMD EPYC), summing to 4.9 min.", "Gaussian-process model of a hybrid's correction to the bands, 5 runs: 1 to 4 s each on 4 vCPUs (Intel Xeon), summing to 13 s.", "HSE06+SOC single point with band energies, 8 runs (22 atoms, 16 k-points, light settings): from 1.9 min (bands at 6 k-points) to 2.4 min (bands at 9 k-points) on 32 vCPUs (AMD EPYC), summing to 17 min.", "BoltzTraP2, band interpolation and Boltzmann transport (22 atoms, 19 bands, 186 irreducible k-points): 8 s on 4 vCPUs (Intel Xeon).", "BoltzTraP2, band interpolation and search for valleys (22 atoms, 19 bands, 186 irreducible k-points): 3 s on 4 vCPUs (Intel Xeon).", "Together these used 10 vCPU-hours."]}}